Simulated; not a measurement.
{"series": "Guests making the same hops into vacancies of amorphous Ta₅₀C₂₅N₂₅: hop 2, between sites of Ta", "what_changes": "the guest", "about": "These values are gathered from the members' own records, and the series may have further members that aren't given here. A pair of members is compared in the methods that have both. The methods disagree on it if two put it in opposite orders, each by more than any stated margin, and it's otherwise too close to tell if one is within that margin. Signs are counted likewise. A percentage is null where the mean size is within the margin. Agreement between methods doesn't show that they're right.", "quantities": [{"quantity": "the energy of putting the guest on that site, against both elements, in eV", "methods_and_checks": ["Plane-wave PAW DFT, on paths that a learned potential proposed, in cells of 100 to 120 atoms that learned potentials quenched. The other methods are single points on them, and PBEsol's and RPBE's are scaled to their own volumes. This sort of host hasn't been checked. In metallic glasses, changes between guests in the main method's mean activation over the host's own atom missed those in measured activation energies of diffusion by 105% of their size. Sites differ, and one guest's barriers in one host scatter by a median 60% of their mean."], "members": [{"member": "Li", "r²SCAN": 0.59, "PBEsol": 0.95, "RPBE": 0.52}, {"member": "Be", "PBEsol": 1.76, "RPBE": 1.34}, {"member": "B", "note": "With no vacancy beside it, the guest slid 1.3 Å off the site.", "r²SCAN": 2.03, "PBEsol": 2.43, "RPBE": 1.81}, {"member": "Na", "r²SCAN": 1.87, "PBEsol": 2.39, "RPBE": 1.99}, {"member": "Al", "r²SCAN": 1.34, "PBEsol": 1.46, "RPBE": 1.27}, {"member": "Si", "PBEsol": 2.45, "RPBE": 2.38}, {"member": "P", "note": "With no vacancy beside it, the guest slid 1.3 Å off the site.", "r²SCAN": 0.91, "PBEsol": 1.19, "RPBE": 0.91}, {"member": "K", "r²SCAN": 3.53, "PBEsol": 3.72, "RPBE": 3.8}, {"member": "Ti", "r²SCAN": -0.92, "PBEsol": -0.82, "RPBE": -0.83}, {"member": "V", "r²SCAN": 0.35, "PBEsol": 0.51, "RPBE": 0.42}, {"member": "Cr"}, {"member": "Mn"}, {"member": "Fe"}, {"member": "Co"}, {"member": "Ni"}, {"member": "Cu", "r²SCAN": 2.13, "PBEsol": 2.31, "RPBE": 1.97}, {"member": "Zn", "r²SCAN": 2.3, "PBEsol": 2.5, "RPBE": 2.21}, {"member": "Ga", "r²SCAN": 2.08, "PBEsol": 2.2, "RPBE": 1.93}, {"member": "Ge", "note": "With no vacancy beside it, the guest slid 1.2 Å off the site.", "r²SCAN": 2.04, "PBEsol": 2.22, "RPBE": 1.88}, {"member": "Y", "r²SCAN": -0.34, "PBEsol": -0.16, "RPBE": -0.26}, {"member": "Mo", "r²SCAN": 1.3, "PBEsol": 1.22, "RPBE": 1.2}, {"member": "Ru", "r²SCAN": 1.46, "PBEsol": 1.62, "RPBE": 1.3}, {"member": "Rh", "r²SCAN": 1.23, "PBEsol": 1.44, "RPBE": 1.08}, {"member": "Pd", "PBEsol": 1.92, "RPBE": 1.56}, {"member": "Ag", "r²SCAN": 2.61, "PBEsol": 2.75, "RPBE": 2.44}, {"member": "In", "r²SCAN": 2.57, "PBEsol": 2.71, "RPBE": 2.56}, {"member": "Sn", "r²SCAN": 2.79, "PBEsol": 2.78, "RPBE": 2.58}, {"member": "Sb", "r²SCAN": 3.01, "PBEsol": 2.97, "RPBE": 2.76}, {"member": "La", "PBEsol": 1.69, "RPBE": 1.46}, {"member": "Hf", "r²SCAN": -1.05, "PBEsol": -0.91, "RPBE": -0.91}, {"member": "W", "r²SCAN": 1.66, "PBEsol": 1.49, "RPBE": 1.5}, {"member": "Re", "r²SCAN": 1.79, "PBEsol": 1.9, "RPBE": 1.6}, {"member": "Pt", "PBEsol": 2.13, "RPBE": 1.64}, {"member": "Au", "r²SCAN": 2.26, "PBEsol": 2.48, "RPBE": 2.08}, {"member": "Bi", "r²SCAN": 3.65, "PBEsol": 3.59, "RPBE": 3.38}]}, {"quantity": "the guest's binding to the vacancy, positive where they attract, in eV", "methods_and_checks": ["Plane-wave PAW DFT, on paths that a learned potential proposed, in cells of 100 to 120 atoms that learned potentials quenched. The other methods are single points on them, and PBEsol's and RPBE's are scaled to their own volumes. This sort of host hasn't been checked. In metallic glasses, changes between guests in the main method's mean activation over the host's own atom missed those in measured activation energies of diffusion by 105% of their size. Sites differ, and one guest's barriers in one host scatter by a median 60% of their mean."], "members": [{"member": "Li", "note": "The guest's places with and without the vacancy are 2.5 Å apart, so the difference between two sites would count as binding."}, {"member": "Be", "note": "The guest's places with and without the vacancy are 1.1 Å apart, so the difference between two sites might count as binding."}, {"member": "B", "note": "Its record lists a doubt.", "r²SCAN": -0.59, "PBEsol": -0.53, "RPBE": -0.45}, {"member": "Na", "note": "The guest's places with and without the vacancy are 2.3 Å apart, so the difference between two sites would count as binding."}, {"member": "Al", "note": "The guest's places with and without the vacancy are 1.3 Å apart, so the difference between two sites might count as binding."}, {"member": "Si", "RPBE": 0.1}, {"member": "P", "note": "Its record lists a doubt.", "r²SCAN": -0.96, "PBEsol": -0.85, "RPBE": -0.79}, {"member": "K", "note": "The guest's places with and without the vacancy are 2.1 Å apart, so the difference between two sites would count as binding."}, {"member": "Ti", "r²SCAN": -0.11, "PBEsol": -0.13, "RPBE": -0.08}, {"member": "V", "r²SCAN": -0.23, "PBEsol": -0.43, "RPBE": -0.23}, {"member": "Cr"}, {"member": "Mn"}, {"member": "Fe"}, {"member": "Co"}, {"member": "Ni"}, {"member": "Cu", "note": "The guest's places with and without the vacancy are 1.3 Å apart, so the difference between two sites might count as binding."}, {"member": "Zn", "note": "The guest's places with and without the vacancy are 1.4 Å apart, so the difference between two sites might count as binding."}, {"member": "Ga", "note": "The guest's places with and without the vacancy are 1.3 Å apart, so the difference between two sites might count as binding."}, {"member": "Ge", "r²SCAN": -0.92, "PBEsol": -0.66, "RPBE": -0.63}, {"member": "Y", "note": "The pair falls from its start with hardly any barrier, so that is no resting place."}, {"member": "Mo", "note": "Its record lists a doubt.", "r²SCAN": -0.34, "PBEsol": -0.38, "RPBE": -0.22}, {"member": "Ru", "r²SCAN": -0.77, "PBEsol": -0.84, "RPBE": -0.73}, {"member": "Rh", "r²SCAN": -0.77, "PBEsol": -0.77, "RPBE": -0.66}, {"member": "Pd", "note": "The guest's places with and without the vacancy are 1.1 Å apart, so the difference between two sites might count as binding."}, {"member": "Ag", "note": "The guest's places with and without the vacancy are 2.8 Å apart, so the difference between two sites would count as binding."}, {"member": "In", "note": "The guest's places with and without the vacancy are 2.8 Å apart, so the difference between two sites would count as binding."}, {"member": "Sn", "note": "The guest's places with and without the vacancy are 2.7 Å apart, so the difference between two sites would count as binding."}, {"member": "Sb", "note": "Its record lists a doubt.", "r²SCAN": 0.36, "PBEsol": 0.39, "RPBE": 0.43}, {"member": "La", "note": "The guest's places with and without the vacancy are 2.2 Å apart, so the difference between two sites would count as binding."}, {"member": "Hf", "r²SCAN": 0.52, "PBEsol": 0.54, "RPBE": 0.52}, {"member": "W", "PBEsol": -0.4, "RPBE": -0.27}, {"member": "Re", "r²SCAN": -0.73, "PBEsol": -0.59, "RPBE": -0.65}, {"member": "Pt", "note": "Its record lists a doubt.", "PBEsol": -0.31}, {"member": "Au", "note": "The guest's places with and without the vacancy are 1.3 Å apart, so the difference between two sites might count as binding."}, {"member": "Bi", "note": "The guest's places with and without the vacancy are 2.3 Å apart, so the difference between two sites would count as binding."}]}, {"quantity": "the hop's barrier, in eV", "methods_and_checks": ["Plane-wave PAW DFT, on paths that a learned potential proposed, in cells of 100 to 120 atoms that learned potentials quenched. The other methods are single points on them, and PBEsol's and RPBE's are scaled to their own volumes. This sort of host hasn't been checked. In metallic glasses, changes between guests in the main method's mean activation over the host's own atom missed those in measured activation energies of diffusion by 105% of their size. Sites differ, and one guest's barriers in one host scatter by a median 60% of their mean."], "members": [{"member": "Li", "note": "From both sites the guest relaxed to within 1 Å of one place, so it makes no hop between them."}, {"member": "Be", "r²SCAN": 0.38, "PBEsol": 0.5, "RPBE": 0.42}, {"member": "B", "note": "Its record lists a doubt.", "r²SCAN": 1.07, "PBEsol": 0.97, "RPBE": 1.04}, {"member": "Na", "note": "From both sites the guest relaxed to within 1 Å of one place, so it makes no hop between them."}, {"member": "Al", "note": "From both sites the guest relaxed to within 1 Å of one place, so it makes no hop between them."}, {"member": "Si", "r²SCAN": 0.28, "RPBE": 0.3}, {"member": "P", "note": "Its record lists a doubt.", "r²SCAN": 1.02, "PBEsol": 0.93, "RPBE": 0.93}, {"member": "K", "note": "From both sites the guest relaxed to within 1 Å of one place, so it makes no hop between them."}, {"member": "Ti", "r²SCAN": 0.63, "PBEsol": 0.68, "RPBE": 0.48}, {"member": "V", "r²SCAN": 0.5, "PBEsol": 0.75, "RPBE": 0.51}, {"member": "Cr"}, {"member": "Mn"}, {"member": "Fe"}, {"member": "Co"}, {"member": "Ni"}, {"member": "Cu", "note": "Its record lists a doubt.", "r²SCAN": 0.19, "PBEsol": 0.19, "RPBE": 0.15}, {"member": "Zn", "note": "Its record lists a doubt.", "r²SCAN": 0.18, "PBEsol": 0.14, "RPBE": 0.12}, {"member": "Ga", "note": "From both sites the guest relaxed to within 1 Å of one place, so it makes no hop between them."}, {"member": "Ge", "r²SCAN": 0.26, "PBEsol": 0.14, "RPBE": 0.19}, {"member": "Y", "note": "The guest hardly rests at its start, as its path rises by under 0.05 eV, on the band or in the single points."}, {"member": "Mo", "note": "Its record lists a doubt.", "r²SCAN": 0.73, "PBEsol": 0.88, "RPBE": 0.68}, {"member": "Ru", "r²SCAN": 0.98, "PBEsol": 0.97, "RPBE": 0.91}, {"member": "Rh", "r²SCAN": 0.64, "PBEsol": 0.72, "RPBE": 0.61}, {"member": "Pd", "note": "Its record lists a doubt.", "r²SCAN": 0.12, "PBEsol": 0.19, "RPBE": 0.11}, {"member": "Ag", "note": "From both sites the guest relaxed to within 1 Å of one place, so it makes no hop between them."}, {"member": "In", "note": "From both sites the guest relaxed to within 1 Å of one place, so it makes no hop between them."}, {"member": "Sn", "note": "From both sites the guest relaxed to within 1 Å of one place, so it makes no hop between them."}, {"member": "Sb", "note": "Its record lists a doubt.", "r²SCAN": 0.65, "PBEsol": 0.51, "RPBE": 0.61}, {"member": "La", "note": "From both sites the guest relaxed to within 1 Å of one place, so it makes no hop between them."}, {"member": "Hf", "r²SCAN": 0.68, "PBEsol": 0.65, "RPBE": 0.59}, {"member": "Ta", "PBEsol": 1.12, "RPBE": 0.91}, {"member": "W", "r²SCAN": 1.01, "PBEsol": 1.07, "RPBE": 0.88}, {"member": "Re", "PBEsol": 1.59, "RPBE": 1.38}, {"member": "Pt", "note": "Its record lists a doubt.", "r²SCAN": 0.41, "PBEsol": 0.41, "RPBE": 0.48}, {"member": "Au", "note": "Its record lists a doubt.", "r²SCAN": 0.09, "PBEsol": 0.05}, {"member": "Bi", "note": "From both sites the guest relaxed to within 1 Å of one place, so it makes no hop between them."}]}, {"quantity": "the energy of forming the vacancy beside the guest and making the hop, over that for the host's own atom, in eV", "methods_and_checks": ["Plane-wave PAW DFT, on paths that a learned potential proposed, in cells of 100 to 120 atoms that learned potentials quenched. The other methods are single points on them, and PBEsol's and RPBE's are scaled to their own volumes. This sort of host hasn't been checked. In metallic glasses, changes between guests in the main method's mean activation over the host's own atom missed those in measured activation energies of diffusion by 105% of their size. Sites differ, and one guest's barriers in one host scatter by a median 60% of their mean."], "members": [{"member": "Li", "note": "From both sites the guest relaxed to within 1 Å of one place, so it makes no hop between them."}, {"member": "Be", "note": "The guest's places with and without the vacancy are 1.1 Å apart, so the difference between two sites might count as binding."}, {"member": "B", "note": "Its record lists a doubt.", "r²SCAN": 0.55, "PBEsol": 0.38, "RPBE": 0.59}, {"member": "Na", "note": "From both sites the guest relaxed to within 1 Å of one place, so it makes no hop between them."}, {"member": "Al", "note": "From both sites the guest relaxed to within 1 Å of one place, so it makes no hop between them."}, {"member": "Si", "PBEsol": -0.72, "RPBE": -0.7}, {"member": "P", "note": "Its record lists a doubt.", "r²SCAN": 0.87, "PBEsol": 0.67, "RPBE": 0.82}, {"member": "K", "note": "From both sites the guest relaxed to within 1 Å of one place, so it makes no hop between them."}, {"member": "Ti", "PBEsol": -0.3, "RPBE": -0.34}, {"member": "V", "r²SCAN": -0.38, "RPBE": -0.16}, {"member": "Cr"}, {"member": "Mn"}, {"member": "Fe"}, {"member": "Co"}, {"member": "Ni"}, {"member": "Cu", "note": "The guest's places with and without the vacancy are 1.3 Å apart, so the difference between two sites might count as binding."}, {"member": "Zn", "note": "The guest's places with and without the vacancy are 1.4 Å apart, so the difference between two sites might count as binding."}, {"member": "Ga", "note": "From both sites the guest relaxed to within 1 Å of one place, so it makes no hop between them."}, {"member": "Ge", "RPBE": -0.09}, {"member": "Y", "note": "The guest hardly rests at its start, as its path rises by under 0.05 eV, on the band or in the single points."}, {"member": "Mo", "note": "Its record lists a doubt.", "r²SCAN": -0.04, "PBEsol": 0.13, "RPBE": 0.0}, {"member": "Ru", "r²SCAN": 0.64, "PBEsol": 0.7, "RPBE": 0.74}, {"member": "Rh", "r²SCAN": 0.3, "PBEsol": 0.38}, {"member": "Pd", "note": "The guest's places with and without the vacancy are 1.1 Å apart, so the difference between two sites might count as binding."}, {"member": "Ag", "note": "From both sites the guest relaxed to within 1 Å of one place, so it makes no hop between them."}, {"member": "In", "note": "From both sites the guest relaxed to within 1 Å of one place, so it makes no hop between them."}, {"member": "Sn", "note": "From both sites the guest relaxed to within 1 Å of one place, so it makes no hop between them."}, {"member": "Sb", "note": "Its record lists a doubt.", "r²SCAN": -0.81, "PBEsol": -1.0, "RPBE": -0.73}, {"member": "La", "note": "From both sites the guest relaxed to within 1 Å of one place, so it makes no hop between them."}, {"member": "Hf", "r²SCAN": -0.94, "PBEsol": -1.01, "RPBE": -0.83}, {"member": "W", "r²SCAN": 0.27, "PBEsol": 0.36, "RPBE": 0.24}, {"member": "Re", "PBEsol": 1.06, "RPBE": 1.12}, {"member": "Pt", "note": "Its record lists a doubt.", "PBEsol": -0.4, "RPBE": -0.22}, {"member": "Au", "note": "The guest's places with and without the vacancy are 1.3 Å apart, so the difference between two sites might count as binding."}, {"member": "Bi", "note": "From both sites the guest relaxed to within 1 Å of one place, so it makes no hop between them."}]}]}